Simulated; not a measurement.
{"formula": "Hf4Mo2C3As3", "space_group": "C2/c", "property": "plasma frequency and Fermi velocity", "method": {"name": "r²SCAN", "program": "The DFT code and BoltzTraP2 26.3.1", "known_error": "In our tests on 28 metals, its plasma frequencies missed the measured ones by 13% in the median and were mostly too high, most of all in the magnets Fe and FeSn, at 1.7 and 2.6 times the measured."}, "notes": ["BoltzTraP2 interpolated the bands from 1145 irreducible k-points. The sums over the Fermi surface are at 300 K, without spin–orbit coupling. The plasma frequency is Drude's, unscreened. All electrons are taken to have one mean free path λ, which isn't calculated. Correlations that make electrons heavier are left out."], "values": {"plasma_frequency_eV": 2.52, "rms_fermi_velocity_1e5_m_per_s": 3.66, "resistivity_times_mean_free_path_1e-16_ohm_m2": 29.9, "lowest_plasma_frequency_eV": 2.32, "highest_plasma_frequency_eV": 2.67, "resistivity_times_mean_free_path_along_best_axis_1e-16_ohm_m2": 26.8, "resistivity_times_mean_free_path_along_worst_axis_1e-16_ohm_m2": 34.9}, "structure": {"cell": {"a": 10.098, "b": 5.851, "c": 12.508, "beta": 105.49}, "sites": [["Hf", "8f", 0.1172, 0.0832, 0.1017], ["Hf", "8f", 0.2162, 0.0837, 0.3983], ["Mo", "8f", 0.0575, 0.4151, 0.9156], ["C", "4c", 0.25, 0.25, 0], ["C", "8f", 0.0846, 0.2461, 0.5001], ["As", "4e", 0, 0.8917, 0.25], ["As", "8f", 0.1551, 0.428, 0.251]], "relaxed_in": "r²SCAN", "starting_structure": "a calculated one from the Open Quantum Materials Database"}, "ground_state": {"method": "r²SCAN", "program": "dft", "energy_above_hull_meV_per_atom": 20, "magnetic_order": "none"}, "notes_on_the_results": {"notes": ["The plasma frequency is 2.67 eV at 3° from the normal to the bc plane, 2.56 along b and 2.32 at 3° from c, with a root mean square of 2.52. On their own k-mesh, these sums have 0.27 states per eV and atom at the Fermi level.", "The resistivity times λ is 26.8 × 10⁻¹⁶ Ω m² normal to the bc plane, 29.1 along b and 34.9 along c, with a harmonic mean of 29.9."]}, "run_times": {"this_property": ["r²SCAN single point with band energies, 8 runs (24 atoms, 144 k-points): from 62 s (bands at 70 k-points) to 3.3 min (bands at 573 k-points) on 16 vCPUs (Intel Xeon), summing to 16 min.", "BoltzTraP2, band interpolation and Boltzmann transport, 4 runs (24 atoms, 8 bands): from 3 s (70 irreducible k-points) to 6 s (1,145 irreducible k-points) on 4 vCPUs (Intel Xeon), summing to 15 s.", "Together these used 4.4 vCPU-hours."]}}